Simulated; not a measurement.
{"formula": "Nd3FeO6", "space_group": "Cmc2_1", "property": "band gap and magnetic moments under pressure", "method": {"name": "r²SCAN+U (U = 2.5 eV on Fe), from cells of slightly less and more volume with the shape and atoms relaxed, at 0 K", "program": "our DFT code", "known_error": "In our tests of r²SCAN on nine mostly stiff crystals without moments, the gap's dE/d ln V was on average 1.0 eV from the measured one and its dE/dP 7 meV per GPa, though a soft crystal's error per GPa can be many times that, and those tests say nothing of a magnet's slopes; none of those tests used our PAW files with 4f in the core."}, "notes": ["With 4f held in the core, the band edges are those of the other electrons, and the real crystal may have a 4f level between them.", "The remaining notes are on the crystal's structure and ground state.", "Nd is calculated as trivalent, with its 4f electrons held in the core, so their moment and levels are left out. Its PAW file is pslibrary's, regenerated with an added f projector that was set by agreement with VASP.", "In our tests on oxides, the gap in r²SCAN with a U missed measured ones by 0.5 eV on average, and was about as often too wide as too narrow.", "r²SCAN+U can choose the wrong magnetic order, or give one to a crystal that really has none."], "caution": "Some of these results are doubtful; see the notes after them.", "structure": {"cell": {"a": 9.221, "b": 11.562, "c": 5.634}, "sites": [["Nd", "4a", 0, 0.104, 0], ["Nd", "8b", 0.1926, 0.394, 0.0438], ["Fe", "4a", 0, 0.3082, 0.5759], ["O", "4a", 0, 0.2842, 0.2442], ["O", "4a", 0, 0.4586, 0.7152], ["O", "8b", 0.1544, 0.2393, 0.7469], ["O", "8b", 0.1598, 0.0132, 0.2731]], "relaxed_in": "r²SCAN+U (U = 2.5 eV on Fe)", "starting_structure": "a calculated one from the Materials Project"}, "values": {"gap_slope_with_pressure_meV_per_GPa": -5.8, "gap_slope_with_log_volume_eV": 0.78, "least_direct_gap_slope_with_log_volume_eV": 0.51, "log_moment_slope_with_log_volume": 0.02, "hydrostatic_bulk_modulus_GPa": 135}, "ground_state": {"method": "r²SCAN+U", "program": "our DFT code", "energy_above_hull_meV_per_atom": 9, "band_gap_eV": 3.18, "magnetic_order_without_4f_moments": "ferromagnetic"}, "notes_on_the_results": {"notes": ["With 2% less and more volume (steps of 0.02 in ln V), and the shape and atoms relaxed, in the same magnetic order, the pressure changes by +2.83 and −2.57 GPa, which is a bulk modulus of 135 GPa. Each 1% of volume changes a by 0.37%, b by 0.38% and c by 0.25%.", "The r²SCAN+U gap changes by −17 meV when squeezed and by +14 meV when stretched, so dE/d ln V is 0.78 eV and dE/dP is −5.8 meV per GPa.", "The least direct gap changes by −11 meV when squeezed and by +9 meV when stretched, so its dE/d ln V is 0.51 eV and its dE/dP is −3.8 meV per GPa.", "The integral of the spin density's size, which is 0.51 μB per atom, changes by −0.03% when squeezed and by +0.03% when stretched, so d ln m/d ln V is 0.02. The net moment doesn't change.", "A slope of under 1 eV in the volume is within the method's error, so even its sign is unsure."]}, "run_times": {"this_property": ["Our DFT code, r²SCAN+U relaxation in a fixed cell, 6 runs (20 atoms, 120 k-points, spin-polarised): from 44 s (3 steps) to 84 s (4 steps) on 16 vCPUs (AMD EPYC), summing to 6.3 min.", "Our DFT code, r²SCAN+U single point with band energies, 3 runs (20 atoms, 120 k-points, spin-polarised): from 32 s (bands at 53 k-points) to 36 s (bands at 54 k-points) on 16 vCPUs (AMD EPYC), summing to 1.7 min.", "Together these used 2.1 vCPU-hours."]}}